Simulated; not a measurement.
{"formula": "Cu8Ga2Al", "space_group": "C2/m", "property": "plasma frequency and Fermi velocity", "method": {"name": "r²SCAN", "program": "The DFT code and BoltzTraP2 26.3.1", "known_error": "In our tests on 28 metals, its plasma frequencies missed the measured ones by 13% in the median and were mostly too high, most of all in the magnets Fe and FeSn, at 1.7 and 2.6 times the measured."}, "notes": ["BoltzTraP2 interpolated the bands from 9898 irreducible k-points. The sums over the Fermi surface are at 300 K, without spin–orbit coupling. The plasma frequency is Drude's, unscreened. All electrons are taken to have one mean free path λ, which isn't calculated. Correlations that make electrons heavier are left out."], "structure": {"cell": {"a": 13.234, "b": 3.646, "c": 5.783, "beta": 105.45}, "sites": [["Cu", "4i", 0.0902, 0, 0.4539], ["Cu", "4i", 0.1794, 0, 0.9161], ["Cu", "4i", 0.3628, 0, 0.8117], ["Cu", "4i", 0.4561, 0, 0.2722], ["Ga", "4i", 0.2779, 0, 0.3495], ["Al", "2a", 0, 0, 0]], "relaxed_in": "r²SCAN", "starting_structure": "a calculated one from the Alexandria database"}, "values": {"plasma_frequency_eV": 7.64, "rms_fermi_velocity_1e5_m_per_s": 10.1, "resistivity_times_mean_free_path_1e-16_ohm_m2": 8.99, "lowest_plasma_frequency_eV": 7.16, "highest_plasma_frequency_eV": 8.07, "resistivity_times_mean_free_path_along_best_axis_1e-16_ohm_m2": 8.4, "resistivity_times_mean_free_path_along_worst_axis_1e-16_ohm_m2": 9.69}, "ground_state": {"method": "r²SCAN", "program": "dft", "energy_above_hull_meV_per_atom": 21, "magnetic_order": "none"}, "notes_on_the_results": {"notes": ["The plasma frequency is 8.07 eV at 16° from [101], 7.66 along b and 7.16 at 26° from c, with a root mean square of 7.64. On their own k-mesh, these sums have 0.27 states per eV and atom at the Fermi level.", "The resistivity times λ is 8.40 × 10⁻¹⁶ Ω m² at 17° from [101], 8.98 along b and 9.69 at 27° from c, with a harmonic mean of 8.99."]}, "run_times": {"this_property": ["r²SCAN single point with band energies, 25 runs (11 atoms, 405 k-points): from 14 s (bands at 168 k-points) to 29 s (bands at 825 k-points) on 16 vCPUs (AMD EPYC), summing to 9.3 min.", "BoltzTraP2, band interpolation and Boltzmann transport, 3 runs (11 atoms, 6 bands): from 8 s (168 irreducible k-points) to 18 s (1,217 irreducible k-points) on 4 vCPUs (AMD EPYC), summing to 41 s.", "BoltzTraP2, band interpolation and Boltzmann transport, 2 runs (11 atoms, 6 bands): 48 s (3,724 irreducible k-points) and 4.8 min (9,898 irreducible k-points) on 32 vCPUs (AMD EPYC).", "Together these used 5.5 vCPU-hours."]}}